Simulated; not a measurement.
{"material": "amorphous Mg₀.₈Ba₀.₂O₁ on monolayer WS₂", "family": "amorphous insulators on monolayer channels", "design": {"channel": "WS2", "host": "Mg", "guest": "Ba", "share": 0.2, "nitrogen": 0}, "what": "one periodic stack of amorphous Mg₀.₈Ba₀.₂O₁ and monolayer WS₂, with two interfaces", "formula": "Ba13Mg52W12H8O69S24", "method": "A stack is periodic, with one perfect trigonal prismatic sheet of 12 formula units between the two faces of a film of the insulator. The film was melted and quenched alone by the learned potential PET-MAD, with every mass set to 25 u, and four hydrogens on each face, which extra anions balance (two H₂O in an oxide). Restraints kept it within 21 Å, the anions apart, and each hydrogen on an anion near its face. That potential, with D3's dispersion, laid the sheet on the film and set the stack's height. Then r²SCAN+rVV10 relaxed its atoms for up to about eight steps at Γ, and r²SCAN at one other k-point lined up the sheet and the film's middle by the potentials at their atoms. The insulator's edges are medians over 6 cells of the glass alone, which PET-MAD quenched and r²SCAN relaxed. They are from PBE0 with 1/ε∞ of exact exchange, in one snapshot of PET-MAD's zero-point and 300 K vibrations. The sheet is cut from the 2H crystal, as r²SCAN+rVV10 relaxes that. Its edges are the free sheet's in HSE06, each moved as spin–orbit coupling moves r²SCAN's. The code is our DFT code, but for the crystal, the spin–orbit shifts and the glass's ε∞, which are VASP's.", "check_against_measurements": {"summary": "This method failed its check, against 20 barriers for holes by photoemission on MoS₂ and WS₂ of one or more layers. A change of insulator was 1.31 eV off (root mean square), where 0.5 was allowed and predicting no change gives 1.28. The values were 1.0 eV off, and the worst, one each of TiO₂ and ZnO, 2.5 eV. Three changes of channel on silica were 0.95 eV off, against 0.57. Six conduction edges by internal photoemission were from 0.4 eV too low to 1.4 eV too high. These figures are from before hydrogen was tethered to the anions in the melt. The channel's gap, which the barrier for electrons subtracts, is unchecked, as are the density, the permittivity and the bonds.", "properties": {}}, "caveats": ["The barriers rest on the dipoles of the film's faces, which the potential and the assumed amount of hydrogen set, and the standard errors leave that out. The potential feels no long-range field, and nothing keeps a film unpolarised. So a stack's barriers are for the film's middle, between faces whose own can differ by 2 eV. An insulator that is grown on a sheet may meet it quite differently, and its screening of the sheet's gap isn't included.", "A stack has a gap if r²SCAN gives it over 0.3 eV at its one k-point. The others are averaged in, and the mean is unsound if they are the majority.", "By our own rule, a cell is partly crystallised if its cations' strongest Bragg peak is over half a perfect crystal's. Glassy ones have 0.15 to 0.4 of it, and some lie between.", "The hybrid's gaps of these glasses can miss those of real films by about 2 eV either way. Silica's is 9.9 eV against a measured 8.9 (Afanas'ev and Stesmans, 2000).", "The quick quench leaves defects in some films, such as molecules of water, or silicon with under four anions."], "this_stack": {"electron_barrier_ev": 2.957, "hole_barrier_ev": 0.346, "r2scan_gap_at_one_k_point_ev": 1.084}, "mean_of_all_stacks": {"electron_barrier_ev": 3.209, "hole_barrier_ev": 0.093, "percent_with_a_gap": 75.0}, "partly_crystallised": false, "strongest_bragg_peak_of_the_cations": 0.174, "closest_pair_across_without_hydrogen": {"atoms": "S–O", "angstrom": 3.01}, "hydrogens_on_no_anion": 0, "oxygens_with_two_or_more_hydrogens": 0, "quench_ps": 15.0, "structure_from_learned_potential": {"lattice_angstrom": [[10.97, 0.0, 0.0], [-5.485, 9.5, 0.0], [0.0, 0.0, 26.673]], "sites_fractional": [["W", 0.1557, 0.6547, 0.0608], ["S", 0.8217, 0.3195, 0.0026], ["S", 0.8213, 0.322, 0.1198], ["W", 0.3228, 0.9883, 0.0609], ["S", 0.9889, 0.6545, 0.0019], ["S", 0.9871, 0.6529, 0.1183], ["W", 0.1561, 0.1554, 0.0609], ["S", 0.8228, 0.8224, 0.0028], ["S", 0.8229, 0.8213, 0.1195], ["W", 0.3222, 0.4873, 0.0616], ["S", 0.9886, 0.1548, 0.0026], ["S", 0.9887, 0.1548, 0.1196], ["W", 0.4878, 0.8208, 0.0613], ["S", 0.1557, 0.4868, 0.0033], ["S", 0.1552, 0.4885, 0.1198], ["W", 0.4867, 0.3193, 0.0606], ["S", 0.1557, 0.9884, 0.0024], ["S", 0.1555, 0.9879, 0.1191], ["W", 0.6553, 0.6561, 0.0609], ["S", 0.3218, 0.3217, 0.0025], ["S", 0.3223, 0.3211, 0.12], ["W", 0.8223, 0.9882, 0.0613], ["S", 0.4878, 0.6541, 0.0028], ["S", 0.489, 0.6549, 0.1199], ["W", 0.6549, 0.1549, 0.0612], ["S", 0.3222, 0.8213, 0.0025], ["S", 0.3214, 0.8215, 0.1196], ["W", 0.8221, 0.4865, 0.0602], ["S", 0.4887, 0.154, 0.002], ["S", 0.4887, 0.1552, 0.1197], ["W", 0.989, 0.8213, 0.0607], ["S", 0.6544, 0.4881, 0.0027], ["S", 0.6547, 0.4877, 0.1175], ["W", 0.9878, 0.321, 0.0615], ["S", 0.655, 0.9873, 0.0029], ["S", 0.6549, 0.9885, 0.1193], ["O", 0.8761, 0.4695, 0.7465], ["O", 0.4633, 0.8437, 0.7719], ["Mg", 0.4511, 0.6757, 0.5872], ["O", 0.3936, 0.4732, 0.5818], ["O", 0.5313, 0.0453, 0.4004], ["Ba", 0.8662, 0.2989, 0.5146], ["O", 0.6238, 0.0384, 0.6809], ["O", 0.5132, 0.2815, 0.3233], ["Mg", 0.1804, 0.26, 0.8494], ["O", 0.853, 0.1893, 0.4256], ["Mg", 0.551, 0.5532, 0.5294], ["Ba", 0.7211, 0.5104, 0.8773], ["Mg", 0.7129, 0.2258, 0.3953], ["Mg", 0.7626, 0.7459, 0.6161], ["Mg", 0.3085, 0.8438, 0.8075], ["Mg", 0.634, 0.2086, 0.6555], ["O", 0.1083, 0.6548, 0.6444], ["Mg", 0.1187, 0.0816, 0.4754], ["O", 0.0403, 0.0756, 0.4084], ["Mg", 0.0493, 0.0612, 0.6674], ["O", 0.755, 0.99, 0.2345], ["O", 0.6427, 0.738, 0.5572], ["Mg", 0.946, 0.3765, 0.3163], ["O", 0.1761, 0.9357, 0.46], ["O", 0.7735, 0.91, 0.7815], ["O", 0.827, 0.7786, 0.2745], ["Mg", 0.5383, 0.889, 0.3678], ["Ba", 0.1159, 0.5368, 0.8788], ["Mg", 0.2787, 0.5476, 0.3608], ["Mg", 0.2243, 0.3786, 0.6399], ["Mg", 0.5641, 0.673, 0.4194], ["Mg", 0.2048, 0.3163, 0.7437], ["Mg", 0.3178, 0.2143, 0.3491], ["O", 0.1288, 0.4151, 0.6972], ["O", 0.4133, 0.2585, 0.4179], ["O", 0.9242, 0.7356, 0.5928], ["O", 0.6392, 0.4418, 0.5436], ["O", 0.4697, 0.9089, 0.3025], ["O", 0.0697, 0.499, 0.376], ["Mg", 0.7935, 0.7562, 0.7574], ["Mg", 0.6903, 0.3617, 0.2897], ["O", 0.7027, 0.8492, 0.4523], ["Mg", 0.4784, 0.083, 0.3304], ["Ba", 0.2093, 0.7571, 0.2991], ["O", 0.8918, 0.5191, 0.302], ["O", 0.2831, 0.1716, 0.8868], ["Mg", 0.9444, 0.0718, 0.5821], ["O", 0.7527, 0.0443, 0.563], ["O", 0.9907, 0.2311, 0.3002], ["Mg", 0.7871, 0.0827, 0.3008], ["Ba", 0.9072, 0.7267, 0.4884], ["O", 0.3474, 0.8027, 0.8752], ["O", 0.0611, 0.7812, 0.2265], ["Mg", 0.9361, 0.13, 0.7854], ["O", 0.9436, 0.7462, 0.3836], ["Mg", 0.3743, 0.1871, 0.6849], ["O", 0.9582, 0.7742, 0.7208], ["Mg", 0.8636, 0.8921, 0.8464], ["O", 0.8097, 0.3878, 0.6352], ["O", 0.1304, 0.1891, 0.6084], ["Mg", 0.0078, 0.4446, 0.6507], ["O", 0.5037, 0.5101, 0.4617], ["O", 0.5332, 0.7412, 0.6529], ["O", 0.7453, 0.415, 0.4116], ["O", 0.1479, 0.6577, 0.7882], ["Ba", 0.1915, 0.625, 0.463], ["Mg", 0.8228, 0.5284, 0.5841], ["Mg", 0.5173, 0.3895, 0.6073], ["O", 0.8604, 0.9438, 0.6398], ["Mg", 0.1915, 0.3479, 0.2949], ["O", 0.7029, 0.4675, 0.2295], ["Ba", 0.5614, 0.7259, 0.2665], ["O", 0.0946, 0.3453, 0.8007], ["O", 0.2876, 0.4437, 0.8886], ["Mg", 0.3736, 0.0652, 0.4308], ["O", 0.6941, 0.7806, 0.8885], ["Ba", 0.5252, 0.9379, 0.497], ["Mg", 0.054, 0.2788, 0.405], ["O", 0.609, 0.5872, 0.7517], ["Mg", 0.7946, 0.7636, 0.3454], ["O", 0.7691, 0.1597, 0.7864], ["O", 0.3659, 0.3692, 0.6866], ["O", 0.6683, 0.5537, 0.6452], ["O", 0.6124, 0.6039, 0.3597], ["O", 0.3286, 0.3028, 0.7935], ["O", 0.4079, 0.7089, 0.4015], ["Mg", 0.3158, 0.3591, 0.4433], ["O", 0.3324, 0.7354, 0.5518], ["Mg", 0.0376, 0.7831, 0.6544], ["O", 0.0667, 0.1115, 0.7366], ["O", 0.5796, 0.3071, 0.8193], ["Mg", 0.2097, 0.3436, 0.5442], ["Mg", 0.1402, 0.615, 0.5767], ["Mg", 0.6531, 0.9824, 0.7518], ["O", 0.2742, 0.0113, 0.354], ["O", 0.149, 0.3722, 0.4727], ["Mg", 0.7561, 0.479, 0.6922], ["O", 0.7354, 0.2236, 0.3201], ["Ba", 0.0025, 0.0015, 0.2349], ["Mg", 0.8353, 0.006, 0.4109], ["O", 0.9659, 0.9871, 0.5215], ["Mg", 0.5267, 0.5741, 0.6858], ["Ba", 0.351, 0.8179, 0.6897], ["O", 0.2807, 0.9947, 0.785], ["O", 0.2492, 0.2143, 0.2748], ["Mg", 0.0999, 0.9333, 0.3918], ["Ba", 0.7732, 0.1504, 0.8816], ["Mg", 0.5134, 0.3865, 0.7644], ["O", 0.8837, 0.7322, 0.8211], ["Mg", 0.0576, 0.4653, 0.7579], ["O", 0.2782, 0.553, 0.2888], ["Mg", 0.9753, 0.6615, 0.7758], ["O", 0.247, 0.3568, 0.3705], ["O", 0.584, 0.2941, 0.7152], ["O", 0.4676, 0.1967, 0.6217], ["Ba", 0.4835, 0.6683, 0.8248], ["Mg", 0.1209, 0.9654, 0.7462], ["Ba", 0.2649, 0.0344, 0.5667], ["O", 0.8619, 0.4012, 0.8867], ["O", 0.9754, 0.0948, 0.8558], ["Mg", 0.7655, 0.9021, 0.5196], ["Mg", 0.8706, 0.6394, 0.2519], ["Mg", 0.9087, 0.555, 0.375], ["O", 0.1051, 0.4205, 0.588], ["Mg", 0.7099, 0.2926, 0.7728], ["Mg", 0.5002, 0.3065, 0.4898], ["Mg", 0.3749, 0.1671, 0.8252], ["O", 0.1914, 0.9923, 0.6721], ["O", 0.7315, 0.92, 0.3481], ["O", 0.4772, 0.1213, 0.4988], ["O", 0.9823, 0.5626, 0.5286], ["Mg", 0.5793, 0.4204, 0.3846], ["Mg", 0.6844, 0.947, 0.6348], ["O", 0.2873, 0.2389, 0.5077], ["H", 0.0909, 0.7683, 0.194], ["H", 0.6495, 0.4432, 0.1992], ["H", 0.7265, 0.0283, 0.2075], ["H", 0.341, 0.2443, 0.261], ["H", 0.3266, 0.4192, 0.9164], ["H", 0.3665, 0.8505, 0.9067], ["H", 0.2308, 0.0963, 0.9098], ["H", 0.6854, 0.7922, 0.9236]]}, "structure_after_r2scan": {"lattice_angstrom": [[10.97, 0.0, 0.0], [-5.485, 9.5, 0.0], [0.0, 0.0, 26.673]], "sites_fractional": [["W", 0.0733, 0.6047, 0.0598], ["S", 0.7406, 0.2719, 0.0009], ["S", 0.7412, 0.273, 0.1194], ["W", 0.2412, 0.9393, 0.0598], ["S", 0.9073, 0.6054, 0.0008], ["S", 0.907, 0.604, 0.1189], ["W", 0.0745, 0.1064, 0.0595], ["S", 0.7412, 0.7724, 0.0028], ["S", 0.7413, 0.7721, 0.12], ["W", 0.241, 0.439, 0.0605], ["S", 0.9064, 0.1049, 0.0013], ["S", 0.9088, 0.1067, 0.119], ["W", 0.408, 0.7718, 0.0605], ["S", 0.0738, 0.4377, 0.0013], ["S", 0.0735, 0.4388, 0.1191], ["W", 0.4062, 0.2708, 0.0597], ["S", 0.0737, 0.9385, 0.001], ["S", 0.0749, 0.9403, 0.1184], ["W", 0.5739, 0.606, 0.0607], ["S", 0.2406, 0.2729, 0.001], ["S", 0.2407, 0.2717, 0.119], ["W", 0.741, 0.9391, 0.061], ["S", 0.4079, 0.6061, 0.0015], ["S", 0.4074, 0.6055, 0.1197], ["W", 0.5744, 0.106, 0.0607], ["S", 0.2414, 0.772, 0.0013], ["S", 0.2405, 0.7718, 0.1185], ["W", 0.7412, 0.4384, 0.0597], ["S", 0.4082, 0.1052, 0.0009], ["S", 0.4068, 0.1054, 0.1191], ["W", 0.9078, 0.7716, 0.0606], ["S", 0.5733, 0.4393, 0.0012], ["S", 0.5729, 0.4373, 0.1181], ["W", 0.9069, 0.2723, 0.0601], ["S", 0.5749, 0.9392, 0.0017], ["S", 0.5739, 0.939, 0.1195], ["O", 0.8933, 0.4808, 0.7503], ["O", 0.4863, 0.8552, 0.7742], ["Mg", 0.4729, 0.6873, 0.5882], ["O", 0.4251, 0.4875, 0.582], ["O", 0.5474, 0.0579, 0.3976], ["Ba", 0.8283, 0.3051, 0.5133], ["O", 0.645, 0.0514, 0.682], ["O", 0.5309, 0.2944, 0.3192], ["Mg", 0.1963, 0.2687, 0.8522], ["O", 0.869, 0.2015, 0.426], ["Mg", 0.5826, 0.5755, 0.5291], ["Ba", 0.7427, 0.523, 0.8773], ["Mg", 0.7311, 0.2357, 0.393], ["Mg", 0.7931, 0.7668, 0.6165], ["Mg", 0.3305, 0.8529, 0.8103], ["Mg", 0.6581, 0.222, 0.6553], ["O", 0.1322, 0.6663, 0.6456], ["Mg", 0.1389, 0.0993, 0.4756], ["O", 0.057, 0.0867, 0.4088], ["Mg", 0.0716, 0.073, 0.6687], ["O", 0.766, 0.9957, 0.2324], ["O", 0.6696, 0.7581, 0.5589], ["Mg", 0.9667, 0.3871, 0.3139], ["O", 0.2032, 0.956, 0.4603], ["O", 0.7989, 0.9233, 0.7819], ["O", 0.8465, 0.7884, 0.2739], ["Mg", 0.5549, 0.9012, 0.3666], ["Ba", 0.1352, 0.543, 0.8796], ["Mg", 0.2924, 0.558, 0.3604], ["Mg", 0.2502, 0.3907, 0.6415], ["Mg", 0.5836, 0.686, 0.4194], ["Mg", 0.2277, 0.3291, 0.7462], ["Mg", 0.3351, 0.2277, 0.3477], ["O", 0.1471, 0.4217, 0.6997], ["O", 0.4342, 0.2754, 0.4153], ["O", 0.9558, 0.758, 0.594], ["O", 0.6741, 0.4641, 0.5422], ["O", 0.4858, 0.9192, 0.3009], ["O", 0.0857, 0.5084, 0.374], ["Mg", 0.8175, 0.7683, 0.758], ["Mg", 0.7105, 0.3716, 0.2869], ["O", 0.7201, 0.8633, 0.4532], ["Mg", 0.492, 0.0932, 0.3281], ["Ba", 0.2235, 0.7694, 0.2997], ["O", 0.9099, 0.53, 0.2998], ["O", 0.2974, 0.177, 0.8902], ["Mg", 0.9687, 0.0991, 0.5827], ["O", 0.7709, 0.0632, 0.5629], ["O", 0.0084, 0.2408, 0.2922], ["Mg", 0.803, 0.0932, 0.2987], ["Ba", 0.9369, 0.7493, 0.4907], ["O", 0.3647, 0.8039, 0.8783], ["O", 0.0758, 0.7894, 0.2227], ["Mg", 0.9575, 0.1379, 0.7865], ["O", 0.9659, 0.759, 0.3832], ["Mg", 0.3984, 0.2043, 0.6819], ["O", 0.9857, 0.7894, 0.7225], ["Mg", 0.88, 0.8993, 0.8475], ["O", 0.8347, 0.4024, 0.6363], ["O", 0.1581, 0.2011, 0.6104], ["Mg", 0.0344, 0.4558, 0.6506], ["O", 0.5271, 0.5242, 0.4622], ["O", 0.5508, 0.7535, 0.6545], ["O", 0.7633, 0.4245, 0.4097], ["O", 0.1692, 0.6651, 0.7911], ["Ba", 0.1995, 0.6259, 0.4635], ["Mg", 0.8558, 0.551, 0.5863], ["Mg", 0.5523, 0.409, 0.6048], ["O", 0.8825, 0.9643, 0.6402], ["Mg", 0.2108, 0.3608, 0.2928], ["O", 0.7263, 0.4741, 0.2242], ["Ba", 0.5746, 0.7343, 0.2705], ["O", 0.1112, 0.3544, 0.8043], ["O", 0.3019, 0.4475, 0.895], ["Mg", 0.4001, 0.0866, 0.4312], ["O", 0.7067, 0.7764, 0.8868], ["Ba", 0.5363, 0.9412, 0.4945], ["Mg", 0.0717, 0.2917, 0.408], ["O", 0.6332, 0.5994, 0.7524], ["Mg", 0.8166, 0.7761, 0.3453], ["O", 0.7913, 0.1719, 0.7874], ["O", 0.3898, 0.384, 0.6906], ["O", 0.6976, 0.5716, 0.6457], ["O", 0.6322, 0.6184, 0.3589], ["O", 0.3533, 0.3234, 0.7982], ["O", 0.4262, 0.7203, 0.4002], ["Mg", 0.3389, 0.3757, 0.4417], ["O", 0.3552, 0.7455, 0.5512], ["Mg", 0.066, 0.7981, 0.6558], ["O", 0.093, 0.124, 0.7389], ["O", 0.602, 0.3155, 0.8211], ["Mg", 0.2375, 0.3636, 0.5435], ["Mg", 0.1642, 0.6272, 0.5772], ["Mg", 0.6758, 0.9922, 0.7522], ["O", 0.2885, 0.0243, 0.3509], ["O", 0.1776, 0.3895, 0.4713], ["Mg", 0.7797, 0.4918, 0.6933], ["O", 0.7561, 0.2359, 0.3181], ["Ba", 0.0202, 0.0179, 0.2399], ["Mg", 0.8519, 0.0188, 0.4108], ["O", 0.9893, 0.006, 0.5232], ["Mg", 0.5524, 0.5883, 0.6856], ["Ba", 0.3746, 0.8336, 0.6907], ["O", 0.2995, 0.004, 0.7907], ["O", 0.2746, 0.2327, 0.2719], ["Mg", 0.1213, 0.9476, 0.3923], ["Ba", 0.789, 0.1618, 0.88], ["Mg", 0.532, 0.3969, 0.7637], ["O", 0.9033, 0.7399, 0.8232], ["Mg", 0.0734, 0.4717, 0.7593], ["O", 0.2944, 0.5659, 0.2878], ["Mg", 0.0002, 0.6753, 0.7773], ["O", 0.2612, 0.3667, 0.3687], ["O", 0.6045, 0.3057, 0.715], ["O", 0.4957, 0.2153, 0.6199], ["Ba", 0.494, 0.6651, 0.8219], ["Mg", 0.1501, 0.9803, 0.7473], ["Ba", 0.2862, 0.0542, 0.5661], ["O", 0.8824, 0.4115, 0.9041], ["O", 0.9908, 0.1023, 0.8593], ["Mg", 0.7885, 0.9233, 0.5201], ["Mg", 0.8881, 0.6493, 0.2497], ["Mg", 0.9271, 0.566, 0.3735], ["O", 0.14, 0.4387, 0.5905], ["Mg", 0.725, 0.2987, 0.7713], ["Mg", 0.5248, 0.3294, 0.4876], ["Mg", 0.3953, 0.181, 0.8278], ["O", 0.2198, 0.0069, 0.6738], ["O", 0.7504, 0.9334, 0.3471], ["O", 0.5223, 0.1523, 0.496], ["O", 0.0021, 0.5734, 0.5305], ["Mg", 0.6004, 0.4331, 0.3813], ["Mg", 0.7035, 0.961, 0.6338], ["O", 0.3114, 0.254, 0.5068], ["H", 0.1194, 0.7769, 0.1935], ["H", 0.6493, 0.4551, 0.2025], ["H", 0.7272, 0.0358, 0.2099], ["H", 0.3714, 0.2611, 0.264], ["H", 0.3514, 0.4149, 0.9158], ["H", 0.4048, 0.8651, 0.9065], ["H", 0.2283, 0.0865, 0.9029], ["H", 0.6828, 0.7957, 0.9192]]}, "definitions": "The barrier for holes is the channel's valence edge less the insulator's, and that for electrons is the insulator's conduction edge less the channel's. By our own rule, the glass's valence edge passes over one filled level for every 20 anions, which in oxides usually puts it 0.2 to 0.7 eV under the highest, and with nitrogen can put it further. Its conduction edge passes over up to as many empty levels that are spread over fewer than ten atoms.", "run_times": ["r²SCAN and HSE06 on the channel in our DFT code, 2 runs (3 to 12 atoms): 22 to 28 s each on 16 vCPUs (AMD EPYC, Intel Xeon).", "melt, quench and vibrations of the glass with PET-MAD, 6 runs (120 atoms): 1,067 to 2,972 s each on 4 vCPUs (AMD EPYC, Intel Xeon).", "r²SCAN relaxation of the glass in our DFT code, 6 runs (120 atoms): 136 to 436 s each on 16 vCPUs (AMD EPYC, Intel Xeon).", "levels of the glass in our DFT code, once with HSE06 and twice with dielectric-dependent PBE0, 6 runs (120 atoms): 425 to 1,077 s each on 16 vCPUs (AMD EPYC, Intel Xeon).", "melt and quench of the film with PET-MAD, 16 runs (142 atoms): 2,231 to 6,253 s each on 4 vCPUs (AMD EPYC).", "relaxation of the sheet on the film with PET-MAD and D3, 16 runs (178 atoms): 315 to 728 s each on 4 vCPUs (AMD EPYC).", "r²SCAN+rVV10 relaxation of the stack in our DFT code, 16 runs (178 atoms): 97 to 326 s each on 16 vCPUs (AMD EPYC, Intel Xeon)."]}